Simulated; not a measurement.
{"formula": "Ti2Se3", "space_group": "P2_1/m", "property": "electric field gradients and quadrupole couplings", "method": {"name": "r²SCAN", "program": "dft", "known_error": "In our tests on 74 crystals, none a known magnet or with a U, 83 quadrupole couplings lay typically 10% from the measured ones, but small ones can be far off, and in four salts with nearly degenerate d orbitals Fe's Mössbauer splittings were mostly 1.6 to 3 times too large."}, "notes": ["The gradients are for atoms at rest. Vzz is the tensor's principal value of largest size. A coupling is the size of eQVzz/h, for the isotope's tabulated quadrupole moment Q (Stone, IAEA, INDC(NDS)-0833, 2021). A site's number counts its element's sites in the structure's order.", "The gradients are those of the magnetic state, whose order, uneven filling of the orbitals or slight distortion can give a site a gradient or an asymmetry that the structure's symmetry forbids. Where it makes a site's atoms differ, the largest is given. An NQR line leaves out the hyperfine field of that order, which would split it.", "The remaining notes are on the crystal's structure and ground state.", "Without a U, r²SCAN can turn an insulating sulfide or selenide with moments into a metal, as r²SCAN did GaV₄S₈ in our tests, though most such metals had no gap in HSE06 either.", "r²SCAN can give a metal moments that are too large, or that the real one lacks, and can choose the wrong order."], "caution": "Some of these results are doubtful; see the notes after them.", "values": {"sites": {"Ti1": {"Vzz_1e21_V_per_m2": 2.79, "asymmetry": 0.75, "Vzz_axis": "along b", "isotope": "49Ti", "quadrupole_coupling_size_MHz": 16.7, "highest_NQR_line_MHz": 3.36}, "Ti2": {"Vzz_1e21_V_per_m2": -2.64, "asymmetry": 0.16, "Vzz_axis": "at 40° to its shortest bond (to Se)", "isotope": "49Ti", "quadrupole_coupling_size_MHz": 15.8, "highest_NQR_line_MHz": 3.37}, "Se1": {"Vzz_1e21_V_per_m2": 3.67, "asymmetry": 0.18}, "Se2": {"Vzz_1e21_V_per_m2": -3.49, "asymmetry": 0.7}, "Se3": {"Vzz_1e21_V_per_m2": -4.4, "asymmetry": 0.59}}}, "structure": {"cell": {"a": 6.478, "b": 3.613, "c": 9.156, "beta": 103.5}, "sites": [["Ti", "2e", 0.1261, 0.25, 0.1476], ["Ti", "2e", 0.2902, 0.25, 0.5029], ["Se", "2e", 0.523, 0.25, 0.3177], ["Se", "2e", 0.7478, 0.25, 0.0023], ["Se", "2e", 0.966, 0.25, 0.6577]], "relaxed_in": "r²SCAN", "starting_structure": "a calculated one from the Open Quantum Materials Database"}, "ground_state": {"method": "r²SCAN", "program": "dft", "energy_above_hull_meV_per_atom": 0, "magnetic_order": "antiferromagnetic"}, "notes_on_the_results": {"notes": ["At Se1, Se2 and Se3, a coarser mesh of k-points may change the gradient by up to a quarter, or by 0.04 × 10²¹ V/m² where it is small."]}, "run_times": {"this_property": ["r²SCAN single point with electric field gradients, 2 runs (20 atoms, spin-polarised): 2.2 min (216 k-points) and 4.3 min (480 k-points) on 16 vCPUs (AMD EPYC)."]}}